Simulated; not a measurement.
{"formula": "Ba3Ag2Zn2P4", "space_group": "P-3m1", "property": "lattice thermal conductivity", "of": {"temperature_K": 300}, "method": {"name": "the phonons' Boltzmann equation with three-phonon, four-phonon and isotope scattering but none by electrons, and wave-like tunnelling between branches, on forces from r²SCAN+rVV10", "program": "The DFT code, phono3py 4.13 and FourPhonon 1.3, with our own scripts for the force constants", "known_error": "In our test of r²SCAN near 300 K on 44 crystals that are bonded in three dimensions, it lay typically 13% above single crystals' measured values and 50% above polycrystals', and one in ten was off by a factor of 2. None of those was a metal or a magnet, or held hydrogen."}, "notes": ["The crystal is taken as perfectly ordered, and any mixing of its elements on one kind of site, as in a solid solution, would usually lower the conductivity, and greatly if their masses differ widely.", "The conductivity is a mean over directions, for the perfect lattice as it is at 0 K, whether or not that survives to this temperature.", "The force constants were fitted to the forces in 92 randomly displaced supercells, without the long-range forces of Born charges, which need a gap.", "The strongest bonds set the cubic forces' share, which says little of a loosely held atom.", "The carriers' medians are weighted by the heat that each mode carries, and that of the free path needn't be the product of the other two. These medians follow whichever modes still carry the heat, so more scattering can raise them.", "Branches are counted from the lowest at each wavevector.", "The phonons' mesh has 675 wavevectors, and a listed mode's share of the heat is that of all its equivalent wavevectors together. The modes nearest Γ also stand for the longer waves that the mesh misses, so their shares, and those of the lowest frequencies, depend on the mesh. The four-phonon rates are sampled at random, so the lifetime and share of a mode that is scattered mostly that way can be far off.", "Tunnelling between branches is in the conductivity, and is left out of the shares of the heat and of the medians.", "An element's sites are numbered in the order in which the structure lists them.", "The heat capacity and the diffusivity too are the vibrations' alone.", "The supercells' electrons are smeared by 0.2 eV, which weakens any anomaly that comes from the Fermi surface.", "Wavevectors q are in the reciprocal axes of the conventional cell."], "caution": "The crystal's structure or ground state is in some doubt; see the notes after the results.", "structure": {"cell": {"a": 4.35, "c": 16.264}, "sites": [["Ba", "1a", 0, 0, 0], ["Ba", "2c", 0, 0, 0.2795], ["Ag", "2d", "1/3", "2/3", 0.1402], ["Zn", "2d", "1/3", "2/3", 0.5554], ["P", "2d", "1/3", "2/3", 0.405], ["P", "2d", "1/3", "2/3", 0.8609]], "relaxed_in": "r²SCAN+rVV10", "starting_structure": "a calculated one from the Open Quantum Materials Database"}, "values": {"conductivity_W_per_m_K": 2.3, "conductivity_by_axis_W_per_m_K": {"a": 2.5, "b": 2.5, "c": 1.9}, "isotopically_pure_conductivity_W_per_m_K": 2.3, "conductivity_in_100_nm_grains_W_per_m_K": 1.8, "conductivity_by_axis_within_one_100_nm_grain_W_per_m_K": {"a": 2.0, "b": 2.0, "c": 1.3}, "frequency_below_which_heat_is_carried_in_100_nm_grains_cm-1": {"50%": 64, "90%": 262}, "percent_of_heat_by_the_lowest_three_branches_in_100_nm_grains": 37, "lattice_thermal_diffusivity_mm2_per_s": 1.4, "isochoric_heat_capacity_MJ_per_m3_K": 1.62, "heat_carriers": {"median_free_path_nm": 17, "median_speed_km_per_s": 2.1, "median_lifetime_ps": 8.2, "percent_of_heat_capacity_that_carries_half_the_heat": 1.4}, "frequency_below_which_heat_is_carried_cm-1": {"50%": 52, "90%": 140}, "percent_of_heat_by_frequency_cm-1": {"0 to 50": 48, "50 to 100": 35, "100 to 150": 8, "150 to 200": 1, "200 to 250": 1, "250 to 300": 5, "over 300": 3}, "percent_of_heat_by_branch": {"1": 17, "2": 14, "3": 16, "4": 5, "5": 10, "6": 3, "7 to 33": 34}, "modes_that_carry_the_most_heat": [{"branch": 3, "at": "q = (1/15, 0, 0)", "equivalent_wavevectors": 6, "frequency_cm-1": 26, "speed_km_per_s": 4.4, "lifetime_ps": 27, "percent_of_heat": 5.4}, {"branch": 3, "at": "q = (0, 0, 1/3)", "equivalent_wavevectors": 2, "frequency_cm-1": 28, "speed_km_per_s": 4.0, "lifetime_ps": 53, "percent_of_heat": 4.3}, {"branch": 1, "at": "q = (1/15, 0, 0)", "equivalent_wavevectors": 6, "frequency_cm-1": 15, "speed_km_per_s": 2.5, "lifetime_ps": 48, "percent_of_heat": 3.2}, {"branch": 1, "at": "q = (0, 1/15, 1/3)", "equivalent_wavevectors": 6, "frequency_cm-1": 22, "speed_km_per_s": 2.4, "lifetime_ps": 41, "percent_of_heat": 2.5}, {"branch": 5, "at": "q = (0, 1/15, 1/3)", "equivalent_wavevectors": 6, "frequency_cm-1": 39, "speed_km_per_s": 4.0, "lifetime_ps": 13, "percent_of_heat": 2.2}, {"branch": 5, "at": "q = (1/15, 1/15, 1/3)", "equivalent_wavevectors": 12, "frequency_cm-1": 52, "speed_km_per_s": 3.8, "lifetime_ps": 9.2, "percent_of_heat": 2.2}, {"branch": 2, "at": "q = (1/15, 0, 0)", "equivalent_wavevectors": 6, "frequency_cm-1": 16, "speed_km_per_s": 2.6, "lifetime_ps": 32, "percent_of_heat": 2.1}, {"branch": 5, "at": "q = (1/15, 0, 1/3)", "equivalent_wavevectors": 6, "frequency_cm-1": 38, "speed_km_per_s": 3.4, "lifetime_ps": 18, "percent_of_heat": 2.1}], "heat_capacity_weighted_anharmonic_linewidth_percent_of_frequency": 2.8, "cubic_forces_at_classical_thermal_displacements_percent_of_harmonic": 23, "four_phonon_percent_of_heat_carrying_phonons_scattering": 16, "tunnelling_percent_of_conductivity": 6}, "ground_state": {"method": "r²SCAN+rVV10", "program": "dft", "energy_above_hull_meV_per_atom": 55, "magnetic_order": "none"}, "notes_on_the_results": {"notes": ["In r²SCAN+rVV10 the crystal has no gap, or one of under 0.1 eV. Heat that electrons carry, which is most of a good metal's, is left out, and so is their scattering of phonons. In our test, InAs, InSb and black phosphorus, whose calculated gaps are under 0.1 eV, came within 13% of their measured conductivities. Cu, TiC and θ-TaN came within 15% of the lattice's part in published calculations that have that scattering, but W was 4 times as high. Al was about 2 to 3.5 times as high as published even without it. TiN, HfN, TaC and NbC, which were checked for their high values, were 4 to 9 times as high as published lattice parts.", "The conductivity would be 26% higher without four-phonon scattering, and 1% lower in the relaxation-time approximation.", "Our own correction for the longest sound waves, which phono3py's mesh samples poorly, gives 12% of the conductivity.", "The grains' walls are taken to scatter every phonon. The conductivity in grains includes 0.14 W/(m K) of tunnelling, which was calculated again with the walls' scattering added to the modes' widths. The values by axis within one grain include tunnelling.", "Tunnelling isn't calculated again for the mean values without four-phonon scattering and with one isotope of each element, but is held at 0.14 W/(m K).", "By the fitted force constants, the lowest optical mode at Γ is 45 cm⁻¹, moving the atoms mostly perpendicular to c, with 54% of its kinetic energy on Ba (54% on Ba2), 21% on Ag, 13% on P and 12% on Zn; and the lowest mode of the waves that double the cell, at A, is 24 cm⁻¹, moving the atoms mostly perpendicular to c, with 50% of its kinetic energy on Ba (27% on Ba1 and 24% on Ba2), 34% on Ag and 12% on P. Under 40 cm⁻¹ the fit can be off by tens of cm⁻¹, and can hide a weak instability. A mode can be low because its atoms are heavy, so these shares needn't show which atom is held most loosely.", "A separate calculation of its harmonic spectrum, by frozen waves, found no imaginary mode at its own wavevectors.", "The remaining notes are on the crystal's structure and ground state.", "The ground state's bands, in r²SCAN+rVV10, touch or overlap only slightly, and that functional can close a real gap."]}, "run_times": {"this_property": ["Drawing of randomly displaced supercells: 1 s on 4 vCPUs (Intel Xeon).", "r²SCAN+rVV10 single point, 96 runs: from 14 s (33 atoms, 36 k-points) to 60 s (55 atoms, 24 k-points) on 16 vCPUs (AMD EPYC), summing to 53 min.", "phono3py and FourPhonon, phonon Boltzmann transport with three-phonon scattering and randomly sampled four-phonon processes, after a fit of force constants to given forces (11 atoms, 675 three-phonon q-points): 2.9 min on 16 vCPUs (AMD EPYC).", "Together these used 15 vCPU-hours."]}}